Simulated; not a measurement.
{"formula": "RaCoAm2S5", "space_group": "I4/mcm", "property": "relaxed structure and formation energy", "method": {"name": "r²SCAN", "program": "dft", "known_error": "On compounds of Pa to Cm in our tests, with or without rVV10, it missed over 50 measured formation enthalpies by 0.07 to 0.08 eV per atom and 147 volumes by 2.2% on average."}, "notes": ["DFT took every step of the relaxation. No distortion of lower symmetry was looked for, except any that an order of spins or orbitals brings, so the crystal may be unstable against one.", "The values with spin–orbit coupling rest on a further run, with no atom moved and the spins started along c. All the others leave it out. With Pa to Cm we haven't tested the coupling's effect on the formation energy against measurement, and it can differ much between functionals and between programs.", "The hull is built from a list of measured and predicted phases of these elements, in the same method. Most of those were relaxed by a learned potential and then loosely by DFT, which in a few left the potential's cell as it was.", "In our tests the cohesive energies of 22 transition metals missed by 0.4 eV per atom on average, and a compound carries its elements' errors in proportion.", "In our tests the cohesive energies of Th to Cm missed by up to 1 eV per atom.", "The density takes Am's mass number as 243.", "A label such as S1 counts that element's sites, in the structure's order.", "Our list of phases has no other structure of this formula, so none was compared.", "Nearly all the compounds of Am and Ra from which the hull is built are copies of like elements' compounds, so a missing competing phase is likelier than usual.", "A partly filled 5f shell has several states in r²SCAN, and a calculation can end in one that is up to 0.1 eV per atom above the lowest, with another gap and another ranking of the magnetic orders. In our tests against measurement, r²SCAN bound trivalent americium too weakly, by about 0.8 eV for each Am atom, and tetravalent by 0.4. So it can make americium divalent where it really isn't.", "The moments on americium are the spins alone, without the orbital moment. In trivalent americium, the usual kind, the orbital moment cancels the spin, so americium may really have no moment.", "Radium and americium have no stable isotopes, so this crystal is radioactive.", "Without a U, r²SCAN can turn an insulating sulfide or selenide with moments into a metal, as r²SCAN did GaV₄S₈ in our tests, though most such metals had no gap in HSE06 either.", "r²SCAN can give a metal moments that are too large, or that the real one lacks, and can choose the wrong order."], "caution": "Some of these results are doubtful; see the notes after them.", "values": {"formation_energy_eV_per_atom": -1.745, "energy_above_hull_meV_per_atom": 14, "cohesive_energy_eV_per_atom": 4.58, "band_gap_eV": 0.0, "states_at_fermi_level_per_eV_per_atom": 0.71, "unenhanced_sommerfeld_coefficient_mJ_per_K2_per_mol_of_atoms": 1.67, "density_g_per_cm3": 7.46, "volume_Å3_per_atom": 23.05, "magnetic_order": "ferrimagnetic", "kind_of_order_is_decided_in_this_method": true, "net_moment_μB_per_formula_unit": 9.0, "formation_energy_with_spin_orbit_eV_per_atom": -1.773, "band_gap_with_spin_orbit_eV": 0.0, "states_at_fermi_level_with_spin_orbit_per_eV_per_atom": 0.91, "dimensions_of_bonding": 3, "is_polar": false, "nearest_neighbours_Å": {"Co–S": 2.25, "Am–S": 2.8, "Ra–S": 3.38}, "neighbours": {"Ra": "10 S (2 at 3.38 and 8 at 3.39 Å)", "Co": "4 S at 2.25 Å [CoS₄ tetrahedron, angles 92 to 119°]", "Am": "8 S (2 at 2.80, 2 at 2.93 and 4 at 3.02 Å)", "S1": "4 Am at 2.93 Å and 2 Ra at 3.38 Å", "S2": "1 Co at 2.25 Å, 3 Am (1 at 2.80 and 2 at 3.02 Å) and 2 Ra at 3.39 Å"}, "shortest_distances_of_other_pairs_Å": {"Am–Am": 3.59, "Co–Am": 3.83, "Ra–Co": 3.92}, "lowest_mixture_of_other_formulas": [{"formula": "Am3S4", "space_group": "I-43d", "share_of_atoms": 0.518, "formation_energy_eV_per_atom": -2.149, "structure_is_by_analogy": true}, {"formula": "Co3S4", "space_group": "Fd-3m", "share_of_atoms": 0.259, "formation_energy_eV_per_atom": -0.541, "structure_is_from": "the Materials Project"}, {"formula": "RaS", "space_group": "Fm-3m", "share_of_atoms": 0.222, "formation_energy_eV_per_atom": -2.269, "structure_is_by_analogy": true}], "energy_above_that_mixture_meV_per_atom": 14}, "structure": {"cell": {"a": 7.832, "c": 13.524}, "sites": [["Ra", "4a", 0, 0, 0.25], ["Co", "4b", 0, 0.5, 0.25], ["Am", "8h", 0.1622, 0.6622, 0], ["S", "4c", 0, 0, 0], ["S", "16l", 0.1452, 0.6452, 0.3659]], "relaxed_in": "r²SCAN", "before_relaxation": {"source": "a guess, made by putting other elements into another crystal's structure, with its cell estimated from like compounds, by learned potentials and a fit to DFT's volumes", "space_group": "I4/mcm", "cell": {"a": 7.915, "c": 13.442}, "sites": [["Ra", "4a", 0, 0, 0.25], ["Co", "4b", 0, 0.5, 0.25], ["Am", "8h", 0.163, 0.663, 0], ["S", "4c", 0, 0, 0], ["S", "16l", 0.1454, 0.6454, 0.3646]]}}, "notes_on_the_results": {"notes": ["The states at the Fermi level are averaged over about 0.1 eV. Its bands overlap so little that this average may be what gives it most of them, so they and the Sommerfeld coefficient are only rough.", "Through its 10 S, Ra shares faces with 8 Am, edges with 4 Ra and 4 Co, and corners with 2 Ra and 8 Am. Through its 4 S, Co shares edges with 4 Ra and 4 Am, and corners with 4 Am. Through its 8 S, Am shares faces with 4 Ra and 5 Am, edges with 2 Co, and corners with 4 Ra, 2 Co and 2 Am.", "The formation energy is relative to bcc Ra, ferromagnetic fcc Co (lower in r²SCAN than its usual form), distorted double hcp Am (antiferromagnetic in r²SCAN, unlike the real metal) and orthorhombic S₈.", "The relaxed crystal is itself among the listed phases, one built by analogy with a form of BaNd₂CoS₅.", "Any gap is under 0.05 eV, as the valence and conduction bands touch or nearly do. r²SCAN puts the filled 5f levels of americium too high and the empty ones too low, which can close a gap, and then makes its magnetic order unreliable.", "Spin–orbit coupling's change in the states at the Fermi level is so large that it may come from a sharp peak in the density of states, and is then unreliable."]}, "run_times": {"relaxation_and_ground_state": ["r²SCAN single point, 3 runs (18 atoms, spin-polarised): from 80 s (3×3×3 k-mesh) to 2.1 min (75 k-points, light settings) on 4 vCPUs (Intel Xeon), summing to 5.2 min.", "r²SCAN single point, 24 runs (spin-polarised): from 32 s (18 atoms, 75 k-points, light settings) to 3.4 min (36 atoms, 64 k-points, light settings) on 16 vCPUs (Intel Xeon), summing to 37 min.", "r²SCAN relaxation, 3 runs (spin-polarised): from 2.9 min (18 atoms, 5×5×5 k-mesh, 6 steps) to 8.4 min (36 atoms, 75 k-points, 6 steps) on 16 vCPUs (Intel Xeon), summing to 15 min.", "r²SCAN single point with band energies, 2 runs (18 atoms, 245 k-points, spin-polarised): 89 s (bands at 6 k-points) and 2.5 min (bands at 70 k-points) on 16 vCPUs (Intel Xeon).", "r²SCAN single point with density of states (18 atoms, 75 k-points, 600-point k-mesh for the density of states, spin-polarised): 57 s on 16 vCPUs (Intel Xeon).", "r²SCAN+SOC single point with density of states (18 atoms, 75 k-points, 600-point k-mesh for the density of states): 12 min on 16 vCPUs (Intel Xeon).", "Together these used 19 vCPU-hours."]}}